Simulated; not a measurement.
{"formula": "LiH", "space_group": "Fm-3m", "property": "the electronic and static permittivities, Born charges and optical vibrations at Γ", "method": {"name": "the dielectric response, starting from the crystal as relaxed in HSE06", "program": "our DFT code", "run_in": "HSE06", "as_run": ["Our DFT code calculated the response to a field and the vibrations at Γ by perturbation theory in HSE06, for the relaxed crystal."], "by_quantity": ["birefringence: HSE06, of the electrons alone, at long wavelengths; in size", "refractive index: HSE06, of the electrons alone, at long wavelengths"], "in_general": "Perturbation theory gives the electronic permittivity and, except in most magnets, the Born charges. Where it can't take the ground state's functional, another stands in. Harmonic vibrations give the ions' part. Against measurements, r²SCAN's electronic permittivity was typically 5% off (HSE06's 2%), at worst 31% high or 66% low, and the top frequency 3%. Across 120 crystals, r²SCAN's static permittivity was typically 4% off below 20, and 21% above. Our DFT code gives the electrons' response and force constants. A repeat uses VASP. Our own scripts take slopes where runs give only forces or Berry phases, impose symmetry and sum rules, find the modes, and apply Gonze and Lee's formulas."}, "notes": ["Our DFT code calculated the response to a field and the vibrations at Γ by perturbation theory in HSE06, for the relaxed crystal."], "values": {"electronic_permittivity": 3.98, "static_permittivity": 13.8, "refractive_index": 1.996, "birefringence": 0, "lowest_optical_vibration_at_Γ_in_cm⁻¹": 607, "highest_vibration_at_Γ_without_the_longitudinal_shift_in_cm⁻¹": 607, "highest_vibration_at_Γ_with_the_longitudinal_shift_in_cm⁻¹": 1128}, "structure": {"cell": {"a": 3.988}, "sites": [["Li", "4a", 0, 0, 0], ["H", "4b", 0.5, 0.5, 0.5]], "relaxed_in": "HSE06", "starting_structure": "a measured one, of the deuterated compound, from the Crystallography Open Database"}, "notes_on_the_results": {"notes": ["Electronic permittivity ε∞, with the ions held: 3.98. Well below the gap and above the vibrations, the mean gives a refractive index of 1.996.", "Born charges in e, as means over directions: Li +1.01, H −1.01.", "Static permittivity, with the ions free and the cell held: 13.8. The ions' part comes from the vibration at 607 cm⁻¹, whose kinetic energy is 87% H and 13% Li.", "Optical vibrations at Γ, without the longitudinal shift, in cm⁻¹: 607* (×3). Those marked * are infrared-active. With the field that a long polar wave brings, the highest frequency in any direction is 1128 cm⁻¹."]}, "run_times": {"this_calculation": ["Our DFT code, HSE06 DFPT Γ-point phonons with their ground state (2 atoms, 8×8×8 k-mesh): 6 s on 16 vCPUs (Intel Xeon).", "Our DFT code, HSE06 single point (2 atoms, 5×5×5 k-mesh): 2 s on 16 vCPUs (Intel Xeon).", "Our DFT code, HSE06 DFPT permittivity and Born charges with their ground state (2 atoms, 5×5×5 k-mesh, 10×10×10 k-mesh for the field's response in a reduced basis, 5×5×5 k-mesh for the exact exchange in that response): 23 s on 16 vCPUs (Intel Xeon).", "Together these used 8.3 vCPU-minutes."]}}